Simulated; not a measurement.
{"formula": "MoOF2", "space_group": "Immm", "property": "altermagnetism and spin splitting", "method": {"name": "r²SCAN+U+rVV10 (U = 2.7 eV on Mo)", "program": "dft", "known_error": "Its classing of a given order agreed with a second analysis for all 137 antiferromagnets in our tests, so it is as sure as the calculated order and structure."}, "notes": ["These values belong to the calculated collinear order, which may well not be the real one, and another order would have others.", "The remaining notes are on the crystal's structure and ground state.", "r²SCAN+U+rVV10 can choose the wrong magnetic order, or give one to a crystal that really has none."], "caution": "The crystal's structure or ground state is in some doubt; see the notes after the results.", "structure": {"cell": {"a": 3.274, "b": 3.778, "c": 8.376}, "sites": [["Mo", "2a", 0, 0, 0], ["O", "2d", 0.5, 0, 0.5], ["F", "4j", 0.5, 0, 0.1511]], "relaxed_in": "r²SCAN+U+rVV10 (U = 2.7 eV on Mo)", "starting_structure": "a calculated one from the Open Quantum Materials Database"}, "values": {"is_altermagnet": false, "largest_spin_moment_within_a_sphere_μB": 1.13}, "ground_state": {"method": "r²SCAN+U+rVV10", "program": "dft", "energy_above_hull_meV_per_atom": 86, "magnetic_order": "antiferromagnetic", "kind_of_order_is_decided_in_this_method": false}, "notes_on_the_results": {"notes": ["In the calculated order, spins are parallel out to 3.78 Å, and opposed in all of the Mo–Mo pairs at 4.88 Å and in none at 5.00 Å. The real crystal's pattern can be another.", "It isn't an altermagnet, since a translation takes one spin's atoms to the other's, which makes the two spins' bands the same at every k-point. None of the orders that were searched is one.", "The remaining notes are on the crystal's structure and ground state.", "The crystal's relaxation began in space group C2/m with 8 atoms in the primitive cell, and ended within 0.03 Å of the higher symmetry of space group Immm.", "Another structure of this formula, one from our own calculations in space group Pbam, lies 7 meV per atom below the crystal.", "The magnetic order is undecided, since the states that were compared may fill their orbitals differently.", "A U works against bonds between atoms of Mo or W, and favours moments in their place. In this crystal, atoms of Mo or W have moments, and their polyhedra share edges or faces. Not all such neighbours really bond. But if these do, their moments, their couplings and the gap may be false, and a form with shorter bonds may be more stable. An oxide may also seem much more stable than it is: of 36 with such moments, the U lowered the energy above the hull in 28, and by over 100 meV per atom in 11.", "The crystal comes out as a metal with its U, which suits insulators: a U favours moments, and an order of charges or orbitals that would open a gap can be missed."]}}